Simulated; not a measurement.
{"formula": "Ti2AuN", "space_group": "P6_3/mmc", "property": "electric field gradients and quadrupole couplings", "method": {"name": "r²SCAN", "program": "dft", "known_error": "These runs use's own PAW data, which differ from the ground state's."}, "notes": ["The gradients are for atoms at rest. Vzz is the tensor's principal value of largest size. A coupling is the size of eQVzz/h, for the isotope's tabulated quadrupole moment Q (Stone, IAEA, INDC(NDS)-0833, 2021).", "Spin–orbit coupling is left out, which can move the gradients at and beside Au. In our tests it moved some heavy elements' by next to nothing, and Bi's in Bi₂Se₃ by over half."], "caution": "Some of these results are doubtful; see the notes after them.", "values": {"sites": {"Ti": {"Vzz_1e21_V_per_m2": 1.62, "asymmetry": 0.0, "isotope": "49Ti", "quadrupole_coupling_size_MHz": 9.68, "highest_NQR_line_MHz": 2.07}, "Au": {"Vzz_1e21_V_per_m2": -37.0, "asymmetry": 0.0, "Vzz_axis": "along c", "isotope": "197Au", "quadrupole_coupling_size_MHz": 489, "highest_NQR_line_MHz": 245}, "N": {"Vzz_1e21_V_per_m2": -0.31, "asymmetry": 0.0, "isotope": "14N", "quadrupole_coupling_size_MHz": 0.151, "highest_NQR_line_MHz": 0.113}}}, "structure": {"cell": {"a": 3.024, "c": 13.473}, "sites": [["Ti", "4f", "1/3", "2/3", 0.5837], ["Au", "2c", "1/3", "2/3", 0.25], ["N", "2a", 0, 0, 0]], "relaxed_in": "r²SCAN", "starting_structure": "a calculated one, made by putting other elements into a structure from the Materials Project or the Crystallography Open Database and relaxing it with the learned potential PET-OMat"}, "ground_state": {"method": "r²SCAN", "program": "dft", "energy_above_hull_meV_per_atom": 38, "magnetic_order": "none"}, "notes_on_the_results": {"notes": ["By Löwdin's projections in the DFT code, Au's d orbitals hold 9.59 electrons, and dxy + dx²−y² − (dxz + dyz)/2 − dz² is +0.08, with z along the axis of Vzz. These counts move charge from anions to cations, so they compare only between sites with like neighbours, and to about 0.03 electron. A positive imbalance makes Vzz more positive, but uneven p orbitals, which aren't counted, often outweigh it.", "The gradient at Au is less sure than the known error says. Those of linear gold(I) were 11 to 38% too small, and those of square-planar gold(III) up to 1.9 mm/s off, most of all where the measured one is near zero.", "At Ti and N, a coarser mesh of k-points may change the gradient by up to a quarter, or by 0.04 × 10²¹ V/m² where it is small.", "The remaining notes are on the crystal's structure and ground state.", "The crystal lies 38 meV per atom above another structure of this formula, one from Alexandria in space group Cmcm."]}, "run_times": {"this_property": ["r²SCAN single point with electric field gradients (8 atoms, 4,374 k-points): 70 s on 4 vCPUs (Intel Xeon).", "r²SCAN single point with electric field gradients on a coarser k-mesh as a check (8 atoms, 2,205 k-points): 29 s on 4 vCPUs (Intel Xeon).", "r²SCAN single point (8 atoms, 1,024 k-points): 29 s on 4 vCPUs (Intel Xeon).", "Together these used 8.5 vCPU-minutes."]}}